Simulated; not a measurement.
{"formula": "TlCu(CO3)(OH)", "space_group": "P6_3/m", "property": "dielectric response", "method": {"name": "r²SCAN+rVV10 finite displacements for the vibrations and the Born charges, by forces and Berry phases, and HSE06 perturbation theory for the electronic permittivity, at 0 K, in its magnetic order", "program": "dft", "known_error": "In our tests of this method on magnetic insulators in which HSE06 gave a value, most of them with a U, the electronic permittivity was typically 5% from the measured one (12 crystals, whose mean errors reached 10%), and the static one typically 7% (15, many measured at room temperature, whose mean errors reached 21%), but no tested crystal was molecular or hydrogen-bonded."}, "notes": ["Perturbation theory here doesn't take r²SCAN with spin, so the electronic permittivity is HSE06's, on the same structure.", "Harmonic stretches of bonds to H lie several per cent above the real ones.", "Any group that turns in the real crystal, and would add to the static permittivity, is held here in one orientation.", "The indices and the reflectance, at normal incidence, hold well below the gap and above the vibrations, and the polarisability is by Clausius and Mossotti's relation. A single permittivity is a mean over directions, and the single index and the reflectance follow from the mean electronic permittivity. The principal indices are listed lowest first, and the birefringence is their spread.", "Tensors have x along a and y in the plane of a and b, and a Born tensor is that of the atom at its site's listed position, with a row for each direction of the field. An element's sites are numbered in the structure's order.", "The listed frequencies are harmonic, at Γ and transverse, with each degenerate set given once. Stability away from Γ wasn't calculated.", "The values leave out spin–orbit coupling.", "The remaining notes are on the crystal's structure and ground state.", "r²SCAN binds monovalent Cu in oxides too weakly against divalent Cu and the metal, by about 0.1 eV for each Cu atom in our test against measurement. So it makes Cu₂O unstable against CuO and Cu, though the real one is stable.", "Without a U, the gap in r²SCAN+rVV10 of a compound with moments on an open d shell can be several times too narrow.", "r²SCAN+rVV10 can choose the wrong magnetic order, or give one to a crystal that really has none."], "caution": "The crystal's structure or ground state is in some doubt; see the notes after the results.", "values": {"static_permittivity": 9.87, "electronic_permittivity": 3.47, "ionic_permittivity": 6.39, "refractive_index": 1.86, "principal_refractive_indices": [1.83, 1.83, 1.93], "birefringence": 0.101, "reflectance_below_the_gap": 0.091, "electronic_polarisability_Å3_per_formula_unit": 11.0, "static_permittivity_tensor": [[8.42, 0, 0], [0, 8.42, 0], [0, 0, 12.8]], "electronic_permittivity_tensor": [[3.35, 0, 0], [0, 3.35, 0], [0, 0, 3.73]], "born_charges_e": [{"site": "Tl", "mean": 1.82, "tensor": [[1.98, -0.25, 0], [-0.32, 1.73, 0], [0, 0, 1.75]]}, {"site": "Cu", "mean": 1.97, "tensor": [[2.13, -0.15, -0.45], [0.12, 1.77, 0.1], [-0.31, -0.21, 2.0]]}, {"site": "H", "mean": 0.33, "tensor": [[0.31, -0.04, 0], [0.01, 0.31, 0], [0, 0, 0.39]]}, {"site": "C", "mean": 2.42, "tensor": [[1.48, -1.42, 0], [-1.67, 1.89, 0], [0, 0, 3.91]]}, {"site": "O1", "mean": -1.26, "tensor": [[-1.33, 0.5, 0], [0.36, -1.05, 0], [0, 0, -1.4]]}, {"site": "O2", "mean": -1.89, "tensor": [[-2.17, 1.05, 0], [1.15, -2.09, 0], [0, 0, -1.41]]}, {"site": "O3", "mean": -1.7, "tensor": [[-0.8, -0.13, -0.34], [-0.1, -1.68, -0.64], [-0.39, -0.48, -2.62]]}], "infrared_active_frequencies_cm-1": [54, 54, 66, 86, 121, 122, 146, 183, 211, 223, 231, 315, 325, 348, 506, 527, 712, 735, 769, 791, 812, 1088, 1359, 1460, 3764], "permittivity_that_each_adds": [1.68, 0.58, 0.72, 0.04, 0.49, 0.34, 0.92, 0.16, 0.17, 0.0, 0.31, 0.11, 0.0, 0.28, 0.07, 0.04, 0.0, 0.02, 0.04, 0.11, 0.02, 0.0, 0.17, 0.13, 0.0], "other_optical_frequencies_cm-1": [36, 36, 41, 47, 48, 50, 60, 63, 68, 75, 90, 96, 101, 113, 119, 125, 132, 133, 142, 153, 156, 167, 173, 173, 196, 222, 226, 239, 266, 271, 284, 286, 289, 302, 325, 351, 410, 413, 444, 460, 508, 518, 692, 703, 703, 713, 714, 724, 727, 738, 752, 753, 767, 774, 811, 817, 819, 1082, 1084, 1085, 1339, 1367, 1374, 1439, 1462, 1498, 3763, 3764, 3766], "highest_polar_longitudinal_frequency_cm-1": 3765}, "structure": {"cell": {"a": 10.808, "c": 6.025}, "sites": [["Tl", "6h", 0.1319, 0.2789, 0.25], ["Cu", "6g", 0.5, 0, 0], ["H", "6h", 0.1972, 0.5989, 0.25], ["C", "6h", 0.4296, 0.1948, 0.25], ["O", "6h", 0.1125, 0.5057, 0.25], ["O", "6h", 0.3892, 0.2866, 0.25], ["O", "12i", 0.147, 0.6986, 0.5631]], "relaxed_in": "r²SCAN+rVV10", "starting_structure": "a calculated one from the Materials Project"}, "ground_state": {"method": "r²SCAN+rVV10", "program": "dft", "energy_above_hull_meV_per_atom": 14, "magnetic_order": "ferromagnetic", "kind_of_order_is_decided_in_this_method": false}, "notes_on_the_results": {"notes": ["Of the 6.39 that the ions add to the mean permittivity, 1.68 comes from the vibration at 54 cm⁻¹ (kinetic energy 40% Tl, 31% Cu and 25% O), 0.92 from that at 146 cm⁻¹ (74% O and 13% C) and 0.72 from that at 66 cm⁻¹ (39% Tl, 34% Cu and 23% O). The polar vibrations' mean frequency, weighted by what each adds and taken over inverse squares, is 78 cm⁻¹.", "The lowest optical vibration's kinetic energy is 98% Tl, and the highest one's 94% H.", "The structure's symmetry forbids piezoelectricity.", "For comparison, the crystal was relaxed again and calculated wholly in PBEsol, with a U of 7 eV on Cu, without dispersion forces. Its volume there is 3.2% larger. Its gap on the k-mesh is then 1.74 eV. That gives a mean electronic permittivity of 3.96 and a static one of 11.6, with the lowest vibration at 28 cm⁻¹. That relaxation, and any run in PBEsol with phonons or Berry phases, count in this record's times, but not in its values.", "The remaining notes are on the crystal's structure and ground state.", "The magnetic order is undecided, since the lowest states are too close to rank with confidence."]}, "run_times": {"this_property": ["r²SCAN+rVV10 finite-difference Γ-point phonons with their ground state (48 atoms, 45 k-points, spin-polarised): 46 min on 16 vCPUs (Intel Xeon).", "r²SCAN+rVV10 single point with Berry-phase polarisation, 30 runs (48 atoms, 45 k-points, spin-polarised): 42 s to 3.7 min each on 16 vCPUs, summing to 50 min.", "HSE06 single point (48 atoms, 12 k-points, spin-polarised): 2.7 min on 16 vCPUs (Intel Xeon).", "HSE06 DFPT permittivity and Born charges with their ground state (48 atoms, 12 k-points, further k-points of its own for the field's response, spin-polarised): 35 min on 32 vCPUs (Intel Xeon).", "PBEsol+U single point, 2 runs (48 atoms, 36 k-points, spin-polarised): 16 s each on 16 vCPUs (AMD EPYC).", "PBEsol+U search for the lowest filling of the orbitals (48 atoms, 12 k-points, spin-polarised, light settings): 3.5 min on 4 vCPUs (AMD EPYC).", "PBEsol+U relaxation, 2 runs (48 atoms, spin-polarised): 29 s (96 k-points, 2 steps) and 49 s (36 k-points, 9 steps) on 16 vCPUs (AMD EPYC).", "PBEsol+U single point with band energies, 2 runs (48 atoms, 96 k-points, spin-polarised): 43 s (bands at 36 k-points) and 48 s (bands at 44 k-points) on 16 vCPUs (AMD EPYC).", "PBEsol+U DFPT Γ-point phonons, permittivity and Born charges with their ground state (48 atoms, 45 k-points, further k-points of its own for the field's response, spin-polarised): 15 min on 16 vCPUs (Intel Xeon).", "Together these used 50 vCPU-hours."]}}